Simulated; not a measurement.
{"material": "amorphous Ta₄₀Hf₂₈Al₁₆Zr₁₆ oxide", "nominal_atomic_percent": {"Al": 5.13, "Hf": 8.97, "O": 67.95, "Ta": 12.82, "Zr": 5.13}, "how_its_cells_were_made": "The learned potential PET-MAD-S 1.6 cooled 6 melts of about 100 atoms (starting temperature 4500 K) at 98 to 99 K/ps, with its pressure corrected to DFT's, to 45% of their starting temperature, and then to 300 K in a few ps. VASP, in r²SCAN+rVV10 without spin, then relaxed each glass's atoms and volume at 0 K. Springs kept the hot anions from pairing. So fast a quench leaves more disorder than a real glass has, and the composition may really crystallise or unmix.", "cell": "Number 1 of 6. One cell's values scatter about the glass's.", "atoms_in_the_cell": {"Al": 5, "Hf": 9, "O": 68, "Ta": 13, "Zr": 5}, "structure": {"method": "A learned potential's quench, last relaxed in r²SCAN+rVV10 by our DFT code.", "cubic_cell_side_angstrom": 10.977, "positions_angstrom": {"Al": [[5.98, 4.09, 4.03], [8.94, 4.21, 2.95], [10.87, 6.69, 2.63], [4.48, 9.8, 6.41], [5.03, 7.42, 0.0]], "Hf": [[2.64, 7.41, 8.13], [10.76, 1.35, 8.88], [5.68, 10.27, 10.74], [5.51, 7.19, 5.49], [10.66, 1.8, 2.08], [1.26, 9.23, 1.81], [0.28, 2.53, 5.36], [7.15, 7.03, 2.66], [10.73, 3.93, 10.83]], "O": [[0.65, 1.13, 3.81], [9.43, 10.34, 5.44], [3.99, 8.16, 6.87], [3.94, 0.03, 7.45], [6.9, 2.89, 0.55], [9.23, 6.04, 3.51], [6.01, 6.04, 7.07], [7.93, 7.65, 5.26], [10.29, 3.26, 3.74], [5.53, 4.67, 9.92], [5.92, 6.37, 1.06], [10.79, 3.47, 8.68], [7.61, 6.33, 9.98], [0.42, 6.44, 4.38], [7.79, 5.15, 1.82], [10.48, 8.15, 6.26], [8.82, 4.26, 9.99], [9.58, 3.44, 1.45], [2.77, 10.04, 2.73], [1.36, 2.97, 1.51], [2.47, 4.37, 3.62], [8.69, 0.87, 2.19], [9.51, 3.1, 6.3], [9.32, 7.94, 8.77], [7.87, 9.09, 3.11], [0.88, 6.86, 9.33], [5.25, 3.76, 5.62], [5.04, 2.41, 8.07], [1.66, 4.63, 10.2], [1.41, 10.06, 5.33], [6.09, 8.38, 9.87], [3.79, 10.77, 10.16], [6.37, 0.23, 3.74], [7.16, 3.65, 7.76], [7.51, 3.26, 3.62], [3.6, 4.82, 8.13], [10.7, 1.86, 10.81], [5.08, 3.34, 2.71], [1.69, 6.53, 6.75], [1.47, 9.02, 8.01], [8.33, 7.69, 1.11], [1.7, 7.21, 2.18], [1.51, 8.63, 10.91], [4.05, 10.42, 4.82], [1.24, 4.14, 5.97], [6.1, 9.17, 6.13], [5.52, 0.4, 1.41], [10.45, 10.33, 8.5], [3.79, 6.22, 5.09], [7.68, 9.98, 0.11], [0.04, 1.04, 6.77], [6.27, 0.35, 9.13], [10.51, 8.44, 2.6], [3.7, 2.58, 10.39], [3.59, 6.81, 10.07], [1.8, 1.34, 8.82], [9.96, 9.0, 10.89], [9.26, 5.65, 6.92], [3.4, 4.92, 0.98], [4.76, 8.86, 1.03], [0.01, 10.78, 1.6], [2.34, 1.81, 5.65], [8.73, 1.84, 8.52], [3.24, 1.58, 2.97], [6.36, 5.79, 4.13], [10.94, 5.75, 1.05], [7.1, 0.71, 6.37], [5.56, 8.2, 3.61]], "Ta": [[8.07, 8.1, 10.24], [9.55, 6.79, 5.46], [5.33, 4.34, 7.35], [3.61, 4.37, 10.07], [1.99, 5.62, 5.15], [10.96, 10.07, 6.49], [3.1, 3.37, 2.26], [3.61, 1.11, 8.91], [0.04, 8.59, 9.38], [7.16, 4.72, 0.08], [9.13, 3.96, 7.86], [6.93, 1.58, 7.92], [2.46, 0.53, 4.39]], "Zr": [[7.5, 10.02, 4.96], [1.77, 6.48, 0.3], [4.83, 9.97, 2.85], [9.09, 9.79, 1.68], [6.84, 1.77, 2.27]]}}, "density": {"method": "The volume that VASP's r²SCAN+rVV10 gave after the learned potential's quench.", "known_error": "It was 4% from the measured density (root mean square) in 45 oxide glasses and dense films.", "g_per_cm3": 7.08}, "thermal_conductivity": {"method": "Calculated by the harmonic theory of Allen and Feldman, in r²SCAN+rVV10 without spin, by our plane-wave PAW DFT code. That relaxed the cell's atoms again at its volume, to 0.003 eV/Å, and found its force constants by perturbation theory, at 500 eV and Γ. They were interpolated to 4×4×4 wavevectors, with the long-ranged forces of the Born charges. A mode's diffusivity sums its couplings to the others by the heat flux, and we gave that sum's delta function a Gaussian's standard deviation of 1.2 meV, which is four spacings of the lower half of the modes. The modes have Bose–Einstein statistics, and the structure is frozen at every temperature. Anharmonicity, the long free paths of sound waves, any electrons' heat and a film's interfaces are left out.", "known_error": "It usually reads low, and it failed its check on films. For about 55 bulk oxide glasses at room temperature, it gave a median 0.8 of the measured value, and 0.65 to 1.1 for eight in ten. About a quarter of those were measured as diffusivities, which we multiplied by our own heat capacities. For 19 oxide and nitride films the median was 0.8 too, but that range was 0.5 to 1.6, and it predicted the changes between one laboratory's films no better than assuming none. In–Zn and In–Ga–Zn oxides read 0.45 to 0.75, and no oxide of Hf or Zr could be checked. Other temperatures are nearly unchecked, and the cold values can be much lower still, as Si₃N₄'s was at 100 K.", "at_300_k_w_per_m_k": 0.76, "along_x_y_and_z_at_300_k_w_per_m_k": [0.8, 0.806, 0.673], "by_temperature_w_per_m_k": {"100 K": 0.372, "150 K": 0.515, "200 K": 0.622, "250 K": 0.701, "300 K": 0.76, "400 K": 0.837, "500 K": 0.881, "600 K": 0.909}}, "dielectric_response": {"method": "Perturbation theory in r²SCAN+rVV10 by our DFT code, on a shifted 2×2×2 mesh, with the ions' part from the harmonic modes at Γ. One soft mode can dominate that part in a cell.", "known_error": "These weren't themselves checked against measurements. In 356 oxide cells both constants were a median 2% above those of a method in VASP, whose static constant erred by about 25% against measured oxides. That one was 1.6 to 1.8 times too high for five of nine films with much La or Zr, and only 0.4 to 0.6 of the four highest measured constants, those of Nb₂O₅, SrTa₂O₆, LaLuO₃ and a bismuth borate.", "electronic_dielectric_constant": 4.04, "static_dielectric_constant": 16.3, "mean_born_charges_e": {"Al": 3.05, "Hf": 5.1, "O": -2.37, "Ta": 5.72, "Zr": 5.09}}, "run_times": ["r²SCAN+rVV10 relaxation, perturbation theory with a field and Allen–Feldman sums in our DFT code (100 atoms): 627 s on 16 vCPUs (AMD EPYC)."]}